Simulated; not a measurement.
{"formula": "La2YRh4Sn3", "space_group": "P-4m2", "property": "Bader charges", "method": {"name": "r²SCAN, with Bader's analysis of the density", "program": "our DFT code", "known_error": "In our tests on over 100 crystals, our DFT code's and VASP's mean charges of an element differed by 0.01 e in the median, and by about 0.3 e at most, in perchlorates, where our DFT code's match a calculation with all the electrons."}, "notes": ["Sites are numbered by element in the order of the structure's list, and are given only where an element's atoms differ by 0.05 e or more.", "A Bader charge is not an oxidation state: in a salt it's usually smaller, and in an alloy it also counts how the atoms share the space.", "Our own script averages the atoms' charges, and gives any maximum of the density on a bond between two like atoms of a non-metal or metalloid to those atoms.", "Electrons between the atoms, as in an electride, count as an atom's unless the density has a maximum there.", "The values leave out spin–orbit coupling."], "structure": {"cell": {"a": 4.444, "c": 11.369}, "sites": [["La", "2g", 0, 0.5, 0.2656], ["Y", "1a", 0, 0, 0], ["Rh", "1c", 0.5, 0.5, 0.5], ["Rh", "1d", 0, 0, 0.5], ["Rh", "2g", 0, 0.5, 0.8531], ["Sn", "1b", 0.5, 0.5, 0], ["Sn", "2g", 0, 0.5, 0.6235]], "relaxed_in": "r²SCAN", "starting_structure": "a calculated one from the Alexandria database"}, "values": {"mean_charges_e": {"La": 1.56, "Y": 1.52, "Rh": -1.13, "Sn": -0.04}, "charges_of_unlike_sites_e": {"Rh1": -0.81, "Rh2": -0.84, "Rh3": -1.45, "Sn1": -0.36, "Sn2": 0.13}, "mean_basin_volumes_Å3": {"La": 23.2, "Y": 15.7, "Rh": 23.8, "Sn": 22.4}}, "ground_state": {"method": "r²SCAN", "program": "our DFT code", "energy_above_hull_meV_per_atom": 52, "magnetic_order": "none"}, "run_times": {"this_property": ["Our DFT code, r²SCAN single point with Bader charges (10 atoms, 384 k-points): 56 s on 4 vCPUs (Intel Xeon)."]}}